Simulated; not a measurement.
{"step": "SiH2Br* → SiHBr* + H*", "face": "TaSi₂(10-12)", "about": "Part of a network of reactions for the thermal atomic layer deposition of TaSi2 on itself. The slab was cut from the crystal at rev-vdW-DF2's lattice (a = 4.800, c = 6.586 Å), and is 7.6 Å thick, with its lowest 52% of atoms held and Si outermost. In rev-vdW-DF2 it had the lowest surface energy of 24 endings of 6 low-index faces that aren't polar, each in its smallest cell, at chemical potentials midway between those of the film's equilibria with its two neighbouring solids. In rev-vdW-DF2's tests of this slab with Cl, CO and an adatom, a finer k-mesh than the energies' moved an energy of adsorption by up to 0.009 eV (0.6%), a wider cell (where the site was the same) by 0.01 eV (0.7%), and more held layers by 0.06 eV (3.8%), where the percentages are of those energies' mean size.", "method": "Plane-wave PAW DFT in our DFT code. rev-vdW-DF2 made the structures and vibrations, from starts that learned potentials proposed, and r²SCAN+rVV10, optB88-vdW and RPBE are single points on those structures. optB88-vdW is close kin to rev-vdW-DF2, so their agreement shows little, and RPBE has no dispersion, so it binds large fragments too weakly. A star marks what is adsorbed. Each fragment is alone in its cell on a clean face, where a film that grows is crowded and rough. Energies are electronic, with no zero-point energy unless they say so. The slab is Ta27Si60, with its lowest 45 atoms held, in a cell of 1.53 nm² by 25 Å, with a dipole correction. Its k-mesh is 2×2 shifted for structures and 3×3 shifted for energies, which are extrapolated from a Gaussian smearing of 0.2 eV. Each energy had a search for lower electronic states. rev-vdW-DF2's also tested for a magnet, and the other methods have spin only where it found one. Wavenumbers are with the slab held still, so by the reduced mass the stretch of a bond to one of its atoms is too low, by up to about half where that atom is much the lighter. Reactants and products are each at their lowest found, and apart, from runs that aren't among those timed here. Atoms count as bonded within 1.22 times the sum of their covalent radii plus 0.1 Å, and hollows of different stacking aren't told apart.", "search": "The learned potential PET-MAD began 18 scans and 40 guesses with the bonds half made, and refined the lowest, which it also tried at 24 other places. Another learned potential climbed from 32 copies of the lowest tops. DFT tried 3 of the lowest paths, and a lower one may exist. Moves between sites and conformers are taken to be faster than the step. One calculator jumped between all these structures, which is the likely cause of any warning on its trajectory's energy.", "known_errors": ["Against 15 barriers of small molecules on Ru, Rh, Ir and NiAl, derived from measurements (three are those of functionals that match molecular beams, one of them RPBE), the mean absolute error was 0.41 eV (46% of the mean size) in rev-vdW-DF2, 0.50 (55%) in r²SCAN+rVV10, 0.35 (39%) in optB88-vdW and 0.16 (18%) in RPBE. On average rev-vdW-DF2 put the 7 from the gas 0.56 eV (77%) too low, the 5 splittings on the surface 0.29 eV (31%) too low and the 3 recombinations 0.28 eV (22%) too high. In rev-vdW-DF2, 29 differences between them of over 0.2 eV (0.87 on average) were 58% off, and 86% had the right sign. So rev-vdW-DF2 missed our pass mark (0.2 eV and 25%, with differences under 50% off and 85% right in sign). RPBE met it. Trends between faces are barely tested. No measured case had a halogen, a precursor or a large ligand, or was on Mo or a silicide.", "A random 162 steps were searched again on PET-MAD alone, about three times as hard and from another seed. In rev-vdW-DF2 its top was over 0.1 eV lower (about 14% of a typical barrier) in 24, and that much higher in 11. Only 10 of the lower ones were converged saddles that lead to the products, and those were at most 0.5 eV lower.", "As a test of the program alone, VASP made r²SCAN+rVV10 single points on the same structures for 1099 steps of smaller fragments without spin. Its barriers differed from our DFT code's by a mean 0.004 eV (0.6% of their mean size), and by at most 0.03."], "outcome": "The top is a saddle that was converged on DFT's forces, with a negative curvature along its mode. DFT relaxations from its two sides gave the structures before and after it. Those could stop at 0.05 eV/Å, so either may be a shelf and no true minimum.", "top_above_the_reactants_eV": {"rev-vdW-DF2": 0.05, "r²SCAN+rVV10": 0.04, "optB88-vdW": 0.06, "RPBE": 0.05, "range": "0.02 eV, of values near zero (0.02 eV without RPBE)"}, "reaction_energy_eV": {"rev-vdW-DF2": -0.35, "r²SCAN+rVV10": -0.37, "optB88-vdW": -0.44, "RPBE": -0.28, "range": "0.16 eV, 44% of their mean size (0.09 eV without RPBE)", "signs": "agree"}, "rates": {"about": "By transition-state theory, at kT/h over the highest in free energy of the top and the two sides, with no tunnelling, diffusion or count of equivalent paths. Where two fragments meet, a constant is per site, and is to be multiplied by both coverages. The adsorbate's atoms vibrate harmonically on a rigid slab, with imaginary modes and those under 50 cm⁻¹ raised to that, which understates the entropy of what is loosely bound.", "°C": [200, 300, 400], "forward": "In every method its free energy only falls, so it's at the theory's ceiling of kT/h, about 1e13 per s.", "backward": {"rev-vdW-DF2_zero_point_change_to_the_top_eV": -0.06, "rev-vdW-DF2_prefactor_over_the_top_at_300_°C_per_s": "8.6e+12", "log10_rate_constant_per_s": {"rev-vdW-DF2": [9.1, 9.8, 10.4], "r²SCAN+rVV10": [8.8, 9.6, 10.2], "optB88-vdW": [8.1, 9.0, 9.6], "RPBE": [9.8, 10.4, 10.8], "range": [1.7, 1.4, 1.2], "range_without_RPBE": [1.0, 0.8, 0.8]}}}, "in_rev-vdW-DF2": {"apart": {"SiH2Br*": "Si to 2 Si and 2 Ta; H to 1 Ta (×2)", "H*": "H to 1 Si and 1 Ta", "SiHBr*": "Si to 1 Si and 2 Ta; H to 1 Ta"}, "along_the_path": {"before": {"eV_against_the_top_on_the_structures_mesh": -0.05, "parting_Si1–H3_Å": 1.76, "bonded": "Si to 2 Si and 2 Ta; H to 1 Ta (×2)"}, "top": {"eV_against_the_top_on_the_structures_mesh": 0.0, "parting_Si1–H3_Å": 2.04, "bonded": "Si to 2 Si and 2 Ta; H to 1 Ta (×2)"}, "after": {"eV_against_the_top_on_the_structures_mesh": -0.25, "parting_Si1–H3_Å": 2.56, "bonded": "Si to 2 Si and 2 Ta; H to 1 Si and 1 Ta (×2)"}}, "at_the_top": {"bonds_to_the_slab_Å": {"Si1–Si(s)": [2.41, 2.52], "Si1–Ta(s)": [2.61, 2.68], "H2–Ta(s)": [1.89], "H3–Ta(s)": [1.88]}, "own_bonds_Å": {"Si1–H2": 1.81, "Si1–Br4": 2.25}, "bader_charge_e": -0.76, "bader_charges_e": {"Si1": 0.75, "H2": -0.47, "H3": -0.41, "Br4": -0.63}, "work_function_eV": {"clean": 4.94, "with_it": 5.01}, "d_band_centre_of_the_bonded_atoms_when_clean_eV": 0.59, "largest_move_of_a_slab_atom_Å": 0.14, "wavenumbers_cm-1": "397i 47 50 130 238 261 405 445 809 829 1445 1490", "structure_Å": "Si1 0.00 0.00 0.45; H2 0.57 -1.72 0.60; H3 -1.68 -1.15 0.29; Br4 -0.42 0.09 2.66; Ta(s) -1.81 -0.50 -1.47; Ta(s) 1.18 -1.66 -1.18; Si(s) -0.96 2.06 -0.64; Si(s) 2.07 0.92 -0.37"}}, "notes": ["Past the top further bonds part, to give SiBr* + 2 H*, so the path doesn't end at the equation's products, and any backward rate follows only from detailed balance."], "notes_on_the_results": {"doubts": ["SiHBr* moves an atom of the slab by 1.15 Å, so it doesn't simply lie on the face as that was cut."]}, "run_times": ["a search for a fragment's poses with the learned potential PET-MAD (91 atoms): 242 s on 16 vCPUs (AMD EPYC).", "a search for a step's saddles with the learned potential PET-MAD (91 atoms): 489 s on 16 vCPUs (AMD EPYC).", "rev-vdW-DF2 search for a saddle and its ends in our DFT code, with the learned potential PET-MAD choosing the steps (91 atoms): 1,206 s on 16 vCPUs (AMD EPYC).", "rev-vdW-DF2 relaxation of a slab in our DFT code (87 atoms): 36 s on 16 vCPUs (AMD EPYC).", "rev-vdW-DF2 single point on a slab in our DFT code, with a search for lower electronic states, 3 runs (87 to 91 atoms): 24 to 426 s each on 16 vCPUs (AMD EPYC).", "r²SCAN+rVV10 single point on a slab in our DFT code, with a search for lower electronic states, 2 runs (87 to 91 atoms): 135 to 320 s each on 16 vCPUs (AMD EPYC).", "optB88-vdW single point on a slab in our DFT code, with a search for lower electronic states, 2 runs (87 to 91 atoms): 43 to 53 s each on 16 vCPUs (AMD EPYC).", "RPBE single point on a slab in our DFT code, with a search for lower electronic states, 2 runs (87 to 91 atoms): 48 to 73 s each on 16 vCPUs (AMD EPYC).", "searches for saddles and their ends with a learned potential, and not DFT (91 atoms): 22 s on one shared H100.", "rev-vdW-DF2 force constants of an adsorbate by finite differences in our DFT code (91 atoms): 706 s on 16 vCPUs (AMD EPYC)."]}